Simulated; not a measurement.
{"series": "Ions by the loss of H from MH2Ph, in the gas", "what_changes": "the central atom, M", "about": "These values are gathered from the members' own records, and the series may have further members that aren't given here. A pair of members is compared in the methods that have both. The methods disagree on it if two put it in opposite orders, each by more than any stated margin, and it's otherwise too close to tell if one is within that margin. Signs are counted likewise. A percentage is null where the mean size is within the margin. Agreement between methods doesn't show that they're right.", "quantities": [{"quantity": "the threshold at 0 K of dissociative attachment, with the electron on what is lost, in eV", "methods_and_checks": ["A threshold is the least energy that an electron has to bring for the parts at rest, with no barrier or resonance calculated, and a negative one means that the step gives out energy. Single points in PySCF, in a triple-zeta basis with diffuse functions (quadruple zeta for CCSD(T)), on ωB97X-D3(BJ) structures, with a shared spin–orbit shift and, unless the value is vertical, zero-point energy. A member may never have been made. Each ion has the lowest form that any start reached. Other isomers weren't searched for, and may lie lower. Thresholds of attachment aren't checked against measurements."], "members": [{"member": "e⁻ + BH2Ph → BHPh + H⁻", "ωB97M-V": 3.8, "PBE0-D3(BJ)": 3.74, "r²SCAN-D4": 3.61, "B2GP-PLYP-D3(BJ)": 3.93, "CCSD(T)": 3.78}, {"member": "e⁻ + AlH2Ph → AlHPh + H⁻", "ωB97M-V": 2.94, "PBE0-D3(BJ)": 2.83, "r²SCAN-D4": 2.78, "B2GP-PLYP-D3(BJ)": 3.04, "CCSD(T)": 2.92}, {"member": "e⁻ + GaH2Ph → GaHPh + H⁻", "ωB97M-V": 2.7, "PBE0-D3(BJ)": 2.73, "r²SCAN-D4": 2.68, "B2GP-PLYP-D3(BJ)": 2.88, "CCSD(T)": 2.77}, {"member": "e⁻ + InH2Ph → InHPh + H⁻", "ωB97M-V": 2.33, "PBE0-D3(BJ)": 2.34, "r²SCAN-D4": 2.25, "B2GP-PLYP-D3(BJ)": 2.45, "CCSD(T)": 2.34}, {"member": "e⁻ + SiH2Ph → SiHPh + H⁻", "ωB97M-V": 1.91, "PBE0-D3(BJ)": 2.29, "r²SCAN-D4": 2.37, "B2GP-PLYP-D3(BJ)": 2.23, "CCSD(T)": 2.04}, {"member": "e⁻ + GeH2Ph → GeHPh + H⁻", "ωB97M-V": 1.46, "PBE0-D3(BJ)": 1.72, "r²SCAN-D4": 1.77, "B2GP-PLYP-D3(BJ)": 1.7, "CCSD(T)": 1.57}, {"member": "e⁻ + SnH2Ph → SnHPh + H⁻", "ωB97M-V": 1.16, "PBE0-D3(BJ)": 1.32, "r²SCAN-D4": 1.34, "B2GP-PLYP-D3(BJ)": 1.27, "CCSD(T)": 1.17}, {"member": "e⁻ + PH2Ph → PHPh + H⁻", "ωB97M-V": 2.5, "PBE0-D3(BJ)": 2.51, "r²SCAN-D4": 2.39, "B2GP-PLYP-D3(BJ)": 2.72, "CCSD(T)": 2.53}, {"member": "e⁻ + AsH2Ph → AsHPh + H⁻", "ωB97M-V": 2.18, "PBE0-D3(BJ)": 2.26, "r²SCAN-D4": 2.16, "B2GP-PLYP-D3(BJ)": 2.42, "CCSD(T)": 2.24}, {"member": "e⁻ + SbH2Ph → SbHPh + H⁻", "ωB97M-V": 1.94, "PBE0-D3(BJ)": 2.03, "r²SCAN-D4": 1.94, "B2GP-PLYP-D3(BJ)": 2.15, "CCSD(T)": 1.99}], "agreement": {"margin": 0.05, "all methods": {"on_each_member's_sign": {"agree": 10, "disagree": 0}, "on_each_pair's_order": {"agree": 40, "disagree": 2, "too_close_to_tell": 3}}, "PBE0-D3(BJ) against ωB97M-V": {"on_each_member's_sign": {"agree": 10, "disagree": 0}, "on_each_pair's_order": {"agree": 42, "disagree": 0, "too_close_to_tell": 3}, "mean_difference": 0.085, "mean_absolute_difference_as_percent_of_the_mean_size": 5.2, "mean_absolute_difference_in_changes_between_members_as_percent_of_their_mean_size": 19.3}, "r²SCAN-D4 against ωB97M-V": {"on_each_member's_sign": {"agree": 10, "disagree": 0}, "on_each_pair's_order": {"agree": 41, "disagree": 2, "too_close_to_tell": 2}, "mean_difference": 0.037, "mean_absolute_difference_as_percent_of_the_mean_size": 6.7, "mean_absolute_difference_in_changes_between_members_as_percent_of_their_mean_size": 27.1}, "B2GP-PLYP-D3(BJ) against ωB97M-V": {"on_each_member's_sign": {"agree": 10, "disagree": 0}, "on_each_pair's_order": {"agree": 43, "disagree": 0, "too_close_to_tell": 2}, "mean_difference": 0.187, "mean_absolute_difference_as_percent_of_the_mean_size": 8.2, "mean_absolute_difference_in_changes_between_members_as_percent_of_their_mean_size": 9.5}, "CCSD(T) against ωB97M-V": {"on_each_member's_sign": {"agree": 10, "disagree": 0}, "on_each_pair's_order": {"agree": 44, "disagree": 0, "too_close_to_tell": 1}, "mean_difference": 0.043, "mean_absolute_difference_as_percent_of_the_mean_size": 2.2, "mean_absolute_difference_in_changes_between_members_as_percent_of_their_mean_size": 6.8}}}, {"quantity": "the threshold at 0 K of dissociative ionisation, in eV", "methods_and_checks": ["A threshold is the least energy that an electron has to bring for the parts at rest, with no barrier or resonance calculated, and a negative one means that the step gives out energy. Single points in PySCF, in a triple-zeta basis with diffuse functions (quadruple zeta for CCSD(T)), on ωB97X-D3(BJ) structures, with a shared spin–orbit shift and, unless the value is vertical, zero-point energy. A member may never have been made. Each ion has the lowest form that any start reached. Other isomers weren't searched for, and may lie lower. The check that follows covers only the members that are marked as within it. On 16 measured thresholds of dissociative ionisation (of halomethanes, three hydrides and three carbonyls), ωB97M-V is off by a mean of 0.25 eV (2.1%), which passes the limit of 3% that was set beforehand, as do its trends."], "members": [{"member": "e⁻ + BH2Ph → BHPh⁺ + H + 2 e⁻", "ωB97M-V": 10.91, "PBE0-D3(BJ)": 10.86, "r²SCAN-D4": 10.87, "B2GP-PLYP-D3(BJ)": 10.85, "CCSD(T)": 11.01}, {"member": "e⁻ + AlH2Ph → AlHPh⁺ + H + 2 e⁻", "ωB97M-V": 10.03, "PBE0-D3(BJ)": 9.94, "r²SCAN-D4": 10.04, "B2GP-PLYP-D3(BJ)": 9.95, "CCSD(T)": 10.12}, {"member": "e⁻ + GaH2Ph → GaHPh⁺ + H + 2 e⁻", "ωB97M-V": 9.7, "PBE0-D3(BJ)": 9.57, "r²SCAN-D4": 9.7, "B2GP-PLYP-D3(BJ)": 9.6, "CCSD(T)": 9.79}, {"member": "e⁻ + InH2Ph → InHPh⁺ + H + 2 e⁻", "ωB97M-V": 9.21, "PBE0-D3(BJ)": 9.03, "r²SCAN-D4": 9.11, "B2GP-PLYP-D3(BJ)": 9.03, "CCSD(T)": 9.21}, {"member": "e⁻ + SiH2Ph → SiHPh⁺ + H + 2 e⁻", "ωB97M-V": 10.58, "PBE0-D3(BJ)": 10.56, "r²SCAN-D4": 10.63, "B2GP-PLYP-D3(BJ)": 10.49, "CCSD(T)": 10.72}, {"member": "e⁻ + GeH2Ph → GeHPh⁺ + H + 2 e⁻", "ωB97M-V": 10.25, "PBE0-D3(BJ)": 10.18, "r²SCAN-D4": 10.28, "B2GP-PLYP-D3(BJ)": 10.15, "CCSD(T)": 10.39}, {"member": "e⁻ + SnH2Ph → SnHPh⁺ + H + 2 e⁻", "ωB97M-V": 9.77, "PBE0-D3(BJ)": 9.64, "r²SCAN-D4": 9.71, "B2GP-PLYP-D3(BJ)": 9.61, "CCSD(T)": 9.83}, {"member": "e⁻ + AsH2Ph → AsHPh⁺ + H + 2 e⁻", "ωB97M-V": 10.54, "PBE0-D3(BJ)": 10.45, "r²SCAN-D4": 10.5, "B2GP-PLYP-D3(BJ)": 10.39, "CCSD(T)": 10.58}, {"member": "e⁻ + SbH2Ph → SbHPh⁺ + H + 2 e⁻", "ωB97M-V": 10.15, "PBE0-D3(BJ)": 10.02, "r²SCAN-D4": 10.07, "B2GP-PLYP-D3(BJ)": 9.95, "CCSD(T)": 10.13}], "agreement": {"margin": 0.05, "all methods": {"on_each_member's_sign": {"agree": 9, "disagree": 0}, "on_each_pair's_order": {"agree": 33, "disagree": 0, "too_close_to_tell": 3}}, "PBE0-D3(BJ) against ωB97M-V": {"on_each_member's_sign": {"agree": 9, "disagree": 0}, "on_each_pair's_order": {"agree": 35, "disagree": 0, "too_close_to_tell": 1}, "mean_difference": -0.0989, "mean_absolute_difference_as_percent_of_the_mean_size": 1.0, "mean_absolute_difference_in_changes_between_members_as_percent_of_their_mean_size": 9.3}, "r²SCAN-D4 against ωB97M-V": {"on_each_member's_sign": {"agree": 9, "disagree": 0}, "on_each_pair's_order": {"agree": 33, "disagree": 0, "too_close_to_tell": 3}, "mean_difference": -0.0256, "mean_absolute_difference_as_percent_of_the_mean_size": 0.4, "mean_absolute_difference_in_changes_between_members_as_percent_of_their_mean_size": 9.9}, "B2GP-PLYP-D3(BJ) against ωB97M-V": {"on_each_member's_sign": {"agree": 9, "disagree": 0}, "on_each_pair's_order": {"agree": 33, "disagree": 0, "too_close_to_tell": 3}, "mean_difference": -0.124, "mean_absolute_difference_as_percent_of_the_mean_size": 1.2, "mean_absolute_difference_in_changes_between_members_as_percent_of_their_mean_size": 9.4}, "CCSD(T) against ωB97M-V": {"on_each_member's_sign": {"agree": 9, "disagree": 0}, "on_each_pair's_order": {"agree": 33, "disagree": 0, "too_close_to_tell": 3}, "mean_difference": 0.0711, "mean_absolute_difference_as_percent_of_the_mean_size": 0.7, "mean_absolute_difference_in_changes_between_members_as_percent_of_their_mean_size": 10.8}}}, {"quantity": "the threshold at 0 K of dissociative attachment, with the electron on what remains, in eV", "methods_and_checks": ["A threshold is the least energy that an electron has to bring for the parts at rest, with no barrier or resonance calculated, and a negative one means that the step gives out energy. Single points in PySCF, in a triple-zeta basis with diffuse functions (quadruple zeta for CCSD(T)), on ωB97X-D3(BJ) structures, with a shared spin–orbit shift and, unless the value is vertical, zero-point energy. A member may never have been made. Each ion has the lowest form that any start reached. Other isomers weren't searched for, and may lie lower. Thresholds of attachment aren't checked against measurements."], "members": [{"member": "e⁻ + BH2Ph → BHPh⁻ + H", "ωB97M-V": 3.91, "PBE0-D3(BJ)": 3.56, "r²SCAN-D4": 3.42, "B2GP-PLYP-D3(BJ)": 3.95, "CCSD(T)": 3.85}, {"member": "e⁻ + AlH2Ph → AlHPh⁻ + H", "ωB97M-V": 2.43, "PBE0-D3(BJ)": 2.31, "r²SCAN-D4": 2.41, "B2GP-PLYP-D3(BJ)": 2.44, "CCSD(T)": 2.35}, {"member": "e⁻ + GaH2Ph → GaHPh⁻ + H", "ωB97M-V": 2.09, "PBE0-D3(BJ)": 2.06, "r²SCAN-D4": 2.1, "B2GP-PLYP-D3(BJ)": 2.11, "CCSD(T)": 2.08}, {"member": "e⁻ + InH2Ph → InHPh⁻ + H", "ωB97M-V": 1.49, "PBE0-D3(BJ)": 1.41, "r²SCAN-D4": 1.42, "B2GP-PLYP-D3(BJ)": 1.39, "CCSD(T)": 1.39}, {"member": "e⁻ + SiH2Ph → SiHPh⁻ + H", "ωB97M-V": 1.66, "PBE0-D3(BJ)": 1.62, "r²SCAN-D4": 1.65, "B2GP-PLYP-D3(BJ)": 1.73, "CCSD(T)": 1.65}, {"member": "e⁻ + GeH2Ph → GeHPh⁻ + H", "ωB97M-V": 1.16, "PBE0-D3(BJ)": 1.11, "r²SCAN-D4": 1.11, "B2GP-PLYP-D3(BJ)": 1.17, "CCSD(T)": 1.16}, {"member": "e⁻ + SnH2Ph → SnHPh⁻ + H", "ωB97M-V": 0.73, "PBE0-D3(BJ)": 0.64, "r²SCAN-D4": 0.63, "B2GP-PLYP-D3(BJ)": 0.64, "CCSD(T)": 0.66}, {"member": "e⁻ + AsH2Ph → AsHPh⁻ + H", "ωB97M-V": 1.57, "PBE0-D3(BJ)": 1.47, "r²SCAN-D4": 1.42, "B2GP-PLYP-D3(BJ)": 1.5, "CCSD(T)": 1.51}, {"member": "e⁻ + SbH2Ph → SbHPh⁻ + H", "ωB97M-V": 1.29, "PBE0-D3(BJ)": 1.2, "r²SCAN-D4": 1.18, "B2GP-PLYP-D3(BJ)": 1.23, "CCSD(T)": 1.24}], "agreement": {"margin": 0.05, "all methods": {"on_each_member's_sign": {"agree": 9, "disagree": 0}, "on_each_pair's_order": {"agree": 35, "disagree": 0, "too_close_to_tell": 1}}, "PBE0-D3(BJ) against ωB97M-V": {"on_each_member's_sign": {"agree": 9, "disagree": 0}, "on_each_pair's_order": {"agree": 36, "disagree": 0}, "mean_difference": -0.106, "mean_absolute_difference_as_percent_of_the_mean_size": 5.8, "mean_absolute_difference_in_changes_between_members_as_percent_of_their_mean_size": 8.9}, "r²SCAN-D4 against ωB97M-V": {"on_each_member's_sign": {"agree": 9, "disagree": 0}, "on_each_pair's_order": {"agree": 35, "disagree": 0, "too_close_to_tell": 1}, "mean_difference": -0.11, "mean_absolute_difference_as_percent_of_the_mean_size": 6.2, "mean_absolute_difference_in_changes_between_members_as_percent_of_their_mean_size": 14.5}, "B2GP-PLYP-D3(BJ) against ωB97M-V": {"on_each_member's_sign": {"agree": 9, "disagree": 0}, "on_each_pair's_order": {"agree": 36, "disagree": 0}, "mean_difference": -0.0189, "mean_absolute_difference_as_percent_of_the_mean_size": 2.9, "mean_absolute_difference_in_changes_between_members_as_percent_of_their_mean_size": 7.2}, "CCSD(T) against ωB97M-V": {"on_each_member's_sign": {"agree": 9, "disagree": 0}, "on_each_pair's_order": {"agree": 36, "disagree": 0}, "mean_difference": -0.0489, "mean_absolute_difference_as_percent_of_the_mean_size": 2.7, "mean_absolute_difference_in_changes_between_members_as_percent_of_their_mean_size": 4.0}}}]}